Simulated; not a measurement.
{"formula": "Ti3TaZn", "space_group": "C2/m", "property": "plasma frequency and Fermi velocity", "method": {"name": "r²SCAN", "program": "The DFT code and BoltzTraP2 26.3.1", "known_error": "In our tests on 28 metals, its plasma frequencies missed the measured ones by 13% in the median and were mostly too high, most of all in the magnets Fe and FeSn, at 1.7 and 2.6 times the measured."}, "notes": ["BoltzTraP2 interpolated the bands from 3852 irreducible k-points. The sums over the Fermi surface are at 300 K, without spin–orbit coupling. The plasma frequency is Drude's, unscreened. All electrons are taken to have one mean free path λ, which isn't calculated. Correlations that make electrons heavier are left out.", "These are the figures of the magnetic order that is given, and can change much with that order.", "The remaining notes are on the crystal's structure and ground state.", "r²SCAN can give a metal moments that are too large, or that the real one lacks, and can choose the wrong order."], "structure": {"cell": {"a": 9.922, "b": 4.636, "c": 7.702, "beta": 107.99}, "sites": [["Ti", "4i", 0.048, 0, 0.3468], ["Ti", "4i", 0.2518, 0, 0.758], ["Ti", "4i", 0.4328, 0, 0.1428], ["Ta", "4i", 0.3509, 0, 0.4531], ["Zn", "4i", 0.1358, 0, 0.0507]], "relaxed_in": "r²SCAN", "starting_structure": "a calculated one from the Alexandria database"}, "values": {"plasma_frequency_eV": 1.6, "rms_fermi_velocity_1e5_m_per_s": 1.36, "resistivity_times_mean_free_path_1e-16_ohm_m2": 28.9, "lowest_plasma_frequency_eV": 1.5, "highest_plasma_frequency_eV": 1.66, "resistivity_times_mean_free_path_along_best_axis_1e-16_ohm_m2": 27.4, "resistivity_times_mean_free_path_along_worst_axis_1e-16_ohm_m2": 32.3}, "ground_state": {"method": "r²SCAN", "program": "dft", "energy_above_hull_meV_per_atom": 67, "magnetic_order": "antiferromagnetic"}, "notes_on_the_results": {"notes": ["The plasma frequency is 1.66 eV along b, 1.65 at 5° from a and 1.50 at 5° from the normal to the ab plane, with a root mean square of 1.60. On their own k-mesh, these sums have 0.89 states per eV and atom at the Fermi level.", "The resistivity times λ is 32.3 × 10⁻¹⁶ Ω m² at 5° from c and 27.4 across that direction, with a harmonic mean of 28.9."]}, "run_times": {"this_property": ["r²SCAN single point with band energies, 18 runs (20 atoms, 288 k-points, spin-polarised): from 41 s (bands at 64 k-points) to 4.2 min (bands at 481 k-points) on 16 vCPUs, summing to 32 min.", "BoltzTraP2, band interpolation and Boltzmann transport, 4 runs (20 atoms, 26 bands): from 6 s (64 irreducible k-points) to 11 s (1,332 irreducible k-points) on 4 vCPUs (AMD EPYC), summing to 30 s.", "BoltzTraP2, band interpolation and Boltzmann transport (20 atoms, 26 bands, 3,852 irreducible k-points): 42 s on 32 vCPUs (Intel Xeon).", "Together these used 9.0 vCPU-hours."]}}